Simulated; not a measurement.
{"formula": "VIr", "space_group": "Cmmm", "property": "pair of antisites", "of": {"defect": "Ir and V on each other's sites", "charge": 0}, "method": {"name": "r²SCAN supercell, relaxed in a fixed cell", "program": "dft", "known_error": "It wasn't checked against measurement; in seven tests a larger cell changed it by up to 0.34 eV, and may change it by more where the two atoms aren't neighbours or leave their sites."}, "notes": ["Those differ slightly, which adds to the error of any difference between the runs, and can by itself fail a check.", "Two nearby atoms of unlike elements, from among Ir and V, were exchanged in an antiferromagnetic supercell of 64 atoms that repeats every 10.5 Å, and all atoms were relaxed in the fixed cell.", "The values leave out spin–orbit coupling."], "caution": "The crystal's structure or ground state is in some doubt; see the notes after the results.", "values": {"energy_to_exchange_two_nearby_atoms_eV": 1.92}, "structure": {"cell": {"a": 5.745, "b": 6.731, "c": 2.811}, "sites": [["V", "4g", 0.2034, 0, 0], ["Ir", "4j", 0, 0.2832, 0.5]], "relaxed_in": "r²SCAN", "starting_structure": "a measured one from the Crystallography Open Database"}, "ground_state": {"method": "r²SCAN", "program": "dft", "energy_above_hull_meV_per_atom": 0, "magnetic_order": "antiferromagnetic", "kind_of_order_is_decided_in_this_method": false}, "notes_on_the_results": {"notes": ["The pair is Ir–V (2.64 Å), whose exchange takes 1.92 eV.", "The mean distance to the atoms that were nearest to each site goes from 2.73 to 2.73 Å with V on Ir's site (7 V and 6 Ir, which end at 2.53 to 2.95 Å) and from 2.34 to 2.39 Å with Ir on V's site (1 V).", "The exchanged atoms' moments: V +1.3 μB, against +0.2 on its own site. Each is counted in a sphere whose size follows the atom's shortest bond, so part of a change can come from that. It has a net moment of 2.49 μB.", "A learned potential (PET-OMat) gave DFT its first guess, and found no other low minimum by pushing the atoms around this pair, leaving aside any in which it goes back.", "The remaining notes are on the crystal's structure and ground state.", "The magnetic order is undecided, since the lowest states are too close to rank with confidence. DFT often gives a metal weak moments that the real one lacks, so this one's may not be real."]}, "run_times": {"this_property": ["The learned potential PET-OMat, relaxations of a supercell with an antisite pair (64 atoms, 1 defect position): 21 s on 16 vCPUs (AMD EPYC).", "r²SCAN relaxation in a fixed cell, with its SCF unconverged (64 atoms, 16 k-points, spin-polarised): 31 min on 16 vCPUs (AMD EPYC).", "r²SCAN relaxation in a fixed cell (64 atoms, 16 k-points, spin-polarised, 7 steps): 5.9 h on 32 vCPUs (AMD EPYC).", "r²SCAN single point, 4 runs (spin-polarised): from 18 s (4 atoms, 3,072 k-points) to 5.3 min (64 atoms, 16 k-points) on 16 vCPUs, summing to 15 min.", "r²SCAN single point (4 atoms, 256 k-points, spin-polarised): 12 s on 4 vCPUs (AMD EPYC).", "r²SCAN single point (64 atoms, 192 k-points, spin-polarised): 28 min on 32 vCPUs (AMD EPYC).", "r²SCAN relaxation in a fixed cell (64 atoms, 16 k-points, spin-polarised, 4 steps): 4.8 min on 16 vCPUs (AMD EPYC).", "Together these used 217 vCPU-hours.", "Its runs, timed or not, include those on the perfect crystal."]}}